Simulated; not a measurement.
{"formula": "K2TaF7", "space_group": "P2_1/c", "property": "Bader charges", "method": {"name": "r²SCAN, with Bader's analysis of the density", "program": "our DFT code", "known_error": "In our tests on over 100 crystals, our DFT code's and VASP's mean charges of an element differed by 0.01 e in the median, and by about 0.3 e at most, in perchlorates, where our DFT code's match a calculation with all the electrons."}, "notes": ["A Bader charge is not an oxidation state: in a salt it's usually smaller, and in an alloy it also counts how the atoms share the space.", "Our own script averages the atoms' charges, and gives any maximum of the density on a bond between two like atoms of a non-metal or metalloid to those atoms.", "The values leave out spin–orbit coupling.", "The remaining notes are on the crystal's structure and ground state.", "The gap of a halide in r²SCAN is typically 25 to 35% too narrow, by our tests."], "values": {"mean_charges_e": {"K": 0.92, "Ta": 3.28, "F": -0.73}, "mean_basin_volumes_Å3": {"K": 18.8, "Ta": 8.6, "F": 15.3}}, "structure": {"cell": {"a": 5.784, "b": 12.664, "c": 8.505, "beta": 89.95}, "sites": [["K", "4e", 0.2361, 0.2173, 0.0553], ["K", "4e", 0.2367, 0.56, 0.1798], ["Ta", "4e", 0.2742, 0.6289, 0.7199], ["F", "4e", 0.0435, 0.6075, 0.8884], ["F", "4e", 0.0443, 0.744, 0.6981], ["F", "4e", 0.1938, 0.6256, 0.4986], ["F", "4e", 0.2076, 0.0216, 0.2081], ["F", "4e", 0.4343, 0.0768, 0.8697], ["F", "4e", 0.4635, 0.7423, 0.2069], ["F", "4e", 0.4656, 0.6101, 0.9088]], "relaxed_in": "r²SCAN", "starting_structure": "a measured one from the Crystallography Open Database"}, "ground_state": {"method": "r²SCAN", "program": "our DFT code", "energy_above_hull_meV_per_atom": 0, "magnetic_order": "none"}, "run_times": {"this_property": ["Our DFT code, r²SCAN single point with Bader charges (40 atoms, 84 k-points): 33 s on 16 vCPUs (AMD EPYC)."]}}